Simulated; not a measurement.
{"formula": "MgAl10O16", "space_group": "R3m", "property": "effective masses", "method": {"name": "r²SCAN without spin–orbit coupling or phonons, as the bare bands' conductivity masses, averaged over each edge's carriers at 300 K", "program": "The DFT code and BoltzTraP2 26.3.1"}, "notes": ["A carrier's mass is the harmonic mean over directions.", "The distance to the next band is the least at one k-point, among the states within 0.1 eV of the edge.", "The calculated cell is nearly 2 copies of a smaller one. That folds the bands, so the next band can be the same one, brought from another wavevector.", "The remaining notes are on the crystal's structure and ground state.", "The gap in r²SCAN is typically 20 to 30% too narrow, by our tests."], "caution": "Some of these results are doubtful; see the notes after them.", "values": {"electron_mass_mₑ": 0.41, "electron_masses_by_direction_mₑ": {"in the ab plane": 0.41, "along c": 0.42}, "electron_density_of_states_mass_mₑ": 0.41, "effective_density_of_conduction_states_at_300_K_per_cm3": 6.5e+18, "distance_to_the_next_conduction_band_eV": 1.99, "hole_mass_mₑ": 5.5, "hole_masses_by_direction_mₑ": {"in the ab plane": 4.7, "along c": 8.4}, "hole_density_of_states_mass_mₑ": 9.5, "effective_density_of_valence_states_at_300_K_per_cm3": 7.3e+20, "distance_to_the_next_valence_band_eV": 0.08}, "structure": {"cell": {"a": 5.659, "c": 27.114}, "sites": [["Mg", "3a", 0, 0, 0.0002], ["Al", "3a", 0, 0, 0.1186], ["Al", "3a", 0, 0, 0.3121], ["Al", "3a", 0, 0, 0.5], ["Al", "3a", 0, 0, 0.6207], ["Al", "9b", 0.1613, 0.8387, 0.8894], ["Al", "9b", 0.168, 0.832, 0.3964], ["O", "3a", 0, 0, 0.1873], ["O", "3a", 0, 0, 0.4344], ["O", "3a", 0, 0, 0.6873], ["O", "3a", 0, 0, 0.9275], ["O", "9b", 0.1542, 0.8458, 0.2675], ["O", "9b", 0.1654, 0.8346, 0.7625], ["O", "9b", 0.1659, 0.8341, 0.5237], ["O", "9b", 0.1871, 0.8129, 0.0214]], "relaxed_in": "r²SCAN", "starting_structure": "a calculated one from the Materials Project"}, "ground_state": {"method": "r²SCAN", "program": "dft", "energy_above_hull_meV_per_atom": 29, "magnetic_order": "none"}, "notes_on_the_results": {"on_the_method": {"known_error": "We have no test on bands as narrow as its holes', whose masses depend strongly on the functional, and whose real carriers often hop as small polarons, while in our tests the electrons' masses of 12 semiconductors were 8% off HSE06's."}}, "run_times": {"this_property": ["r²SCAN single point with band energies, 5 runs (27 atoms, 32 k-points): from 7 s (bands at 51 k-points) to 48 s (bands at 203 k-points) on 16 vCPUs, summing to 2.4 min.", "BoltzTraP2, band interpolation and Boltzmann transport (27 atoms, 5 bands, 246 irreducible k-points): 5 s on 4 vCPUs (AMD EPYC).", "Together these used 38 vCPU-minutes."]}}